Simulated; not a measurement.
{"formula": "SrPtZnGa2", "space_group": "I-4m2", "property": "electric field gradients and quadrupole couplings", "method": {"name": "r²SCAN", "program": "dft", "known_error": "In our tests on 74 crystals, 83 quadrupole couplings of various elements lay typically 10% from the measured ones, and within 25% four times in five, though small ones can be far off."}, "notes": ["Spin–orbit coupling is left out, which can move the gradients at and beside Pt. In our tests it moved some heavy elements' by next to nothing, and Bi's in Bi₂Se₃ by over half."], "caution": "Some of these results are doubtful; see the notes after them.", "structure": {"cell": {"a": 4.358, "c": 10.542}, "sites": [["Sr", "2a", 0, 0, 0], ["Pt", "2c", 0, 0.5, 0.25], ["Zn", "2d", 0, 0.5, 0.75], ["Ga", "4e", 0, 0, 0.3738]], "relaxed_in": "r²SCAN", "starting_structure": "a calculated one from the Alexandria database"}, "values": {"sites": null}, "ground_state": {"method": "r²SCAN", "program": "dft", "energy_above_hull_meV_per_atom": 70, "magnetic_order": "none"}, "notes_on_the_results": {"notes": ["The gradients are for atoms at rest. Vzz is the tensor's principal value of largest size, in 10²¹ V/m², and η its asymmetry. None is given as a value, since a gradient at Pt didn't settle.", "The gradient at Pt didn't settle, since its Vzz of about +0.11 changes by 0.11 on a coarser mesh of k-points.", "Vzz at other sites: Sr −1.48, Zn −0.34, Ga −3.54.", "At another element's site that isn't called unsure, a coarser mesh of k-points may change the gradient by up to a quarter, or by 0.04 × 10²¹ V/m² where it is small."]}, "run_times": {"this_property": ["r²SCAN single point with electric field gradients, 2 runs (5 atoms, 800 eV cutoff): 52 s (1,944 k-points) and 87 s (4,000 k-points) on 4 vCPUs (AMD EPYC)."]}}